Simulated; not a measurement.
{"formula": "Ca2NiAl3", "space_group": "R-3m", "property": "orbital make-up of the electronic states", "method": {"name": "r²SCAN, with Löwdin's projections of the states", "program": "our DFT code", "known_error": "In our tests on 61 crystals, our DFT code and VASP agreed within 0.05 eV on a centre and 1 point on a share nine times in ten, but another choice of orbitals often changes a share by 10 to 60% of itself, and typically moves a centre by 0.1 eV, or by 0.3 for an early metal's d and 0.7 for a metal's p."}, "notes": ["Our DFT code projects the states on free atoms' orbitals, made orthogonal by Löwdin's method, and our own script averages over energy, so counts and shares are approximate.", "A shell's centre is the mean energy of the middle 80% of its filled states, over all its element's atoms, and its marks are the means around their 10% and 90% points. Its count includes its share of the bonds, so a formally empty shell has one too.", "Energies are from the Fermi level, and states are counted down to −12 eV, or −17 for Al 3p. A shell may have gaps between its marks, so its centre is a mean and needn't be a level. Weight in a distant band can pull a mark far out, and the centre too.", "Densities of states are of both spins, and are converged to about 5%, except beside narrow peaks and in dips. Those at the Fermi level are averaged over about 0.1 eV, so beside a steep edge they take in its tail.", "The rest of the states lies in shells that aren't named, such as most elements' outer s, or in no orbital, as between the atoms. Most metals' empty p shells aren't projected on, so their neighbours' counts and shares take in part of that weight.", "The empty d shell of Ca is projected on for the shares, and not for the counts.", "The d shell of Ca is wide enough to take in part of the neighbours' states, so its weight at the Fermi level can be too high."], "values": {"filled_shells": {"Ni 3d": {"electrons_per_atom": 8.9, "centre_eV": -1.56, "lower_mark_eV": -2.3, "upper_mark_eV": -0.8}, "Al 3p": {"electrons_per_atom": 2.7, "centre_eV": -2.6, "lower_mark_eV": -6.2, "upper_mark_eV": -0.5}}, "states_at_the_fermi_level_per_eV_per_atom": 0.5, "mean_states_per_eV_per_atom_in_ranges_from_the_fermi_level": {"−1.5 to 0 eV": 0.76, "−0.3 to 0 eV": 0.51, "0 to 0.3 eV": 0.45, "0 to 1.5 eV": 0.49}, "shares_at_the_fermi_level_percent": {"Al 3p": 39, "Ca 3d": 27, "Ni 3d": 20, "the rest": 14}, "states_at_the_fermi_level_per_eV_per_atom_of_its_element": {"Ca 3d": 0.41, "Ni 3d": 0.59, "Al 3p": 0.39}}, "structure": {"cell": {"a": 5.518, "c": 13.208}, "sites": [["Ca", "6c", 0, 0, 0.3739], ["Ni", "3a", 0, 0, 0], ["Al", "9d", 0.5, 0, 0.5]], "relaxed_in": "r²SCAN", "starting_structure": "a calculated one from the Alexandria database"}, "ground_state": {"method": "r²SCAN", "program": "our DFT code", "energy_above_hull_meV_per_atom": 85, "magnetic_order": "none"}, "notes_on_the_results": {"notes": ["Within 1.5 eV of the Fermi level the density of states, per eV and atom and averaged over about 0.1 eV, is highest (1.86) at the lower end of that range. Within 1.5 eV of the Fermi level it is lowest (0.44) at +0.20 eV.", "The remaining notes are on the crystal's structure and ground state.", "Another structure of this formula, one from Alexandria in space group P6_3/mmc, lies 49 meV per atom below the crystal."]}, "run_times": {"this_property": ["Our DFT code, r²SCAN single point with density of states, 2 runs (6 atoms, 8×8×8 k-mesh, 15×15×15 k-mesh for the density of states): 6 to 10 s each on 16 vCPUs.", "Of these, the runs added for the analysis of the shells (methods run: r²SCAN) used 96 vCPU-seconds.", "Of these, the runs added for the analysis of the Fermi level (methods run: r²SCAN) used 2.7 vCPU-minutes.", "A calculation may also rest on runs that weren't added for it."]}}